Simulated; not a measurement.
{"step": "TiI2* → TiI* + I*", "face": "TiN(100)", "about": "Part of a network of reactions for the thermal atomic layer deposition of TiN on itself. The slab was cut from the crystal at rev-vdW-DF2's lattice (a = 4.230 Å), and is 6.4 Å thick, with its lowest 50% of atoms held and N and Ti outermost. In rev-vdW-DF2 it had the lowest surface energy of 6 endings with the film's own formula, of 6 low-index faces that aren't polar, each in its smallest cell. In rev-vdW-DF2's tests of this slab with Cl, CO and an adatom, a finer k-mesh than the energies' moved an energy of adsorption by up to 0.03 eV (1.4%), a wider cell (where the site was the same) by 0.010 eV (0.5%), and more held layers by 0.12 eV (6.2%), where the percentages are of those energies' mean size. Its low work function can bring the program's warning of density in the vacuum, but 7.5 Å more vacuum moved the energies of NH₃, NH₂ and Br by under 0.001 eV (0.1% of their binding). Vibrations are taken on a rigid slab, so by the reduced mass the stretch of a bond to one of its N, other than H's, can be a quarter or more too low.", "method": "Plane-wave PAW DFT in our DFT code. rev-vdW-DF2 made the structures and vibrations, from starts that learned potentials proposed, and r²SCAN+rVV10, optB88-vdW and RPBE are single points on those structures. optB88-vdW is close kin to rev-vdW-DF2, so their agreement shows little, and RPBE has no dispersion, so it binds large fragments too weakly. A star marks what is adsorbed. Each fragment is alone in its cell on a clean face, where a film that grows is crowded and rough. Energies are electronic, with no zero-point energy unless they say so. The slab is Ti48N48, with its lowest 48 atoms held, in a cell of 1.07 nm² by 22.5 Å, with a dipole correction. Its k-mesh is 2×2 shifted for structures and 3×3 for energies, which are extrapolated from a Gaussian smearing of 0.2 eV. Each energy had a search for lower electronic states. rev-vdW-DF2's also tested for a magnet, and the other methods have spin only where it found one. Wavenumbers are with the slab held still, so by the reduced mass the stretch of a bond to one of its atoms is too low, by up to about half where that atom is much the lighter. Reactants and products are each at their lowest found, and apart, from runs that aren't among those timed here. Atoms count as bonded within 1.22 times the sum of their covalent radii plus 0.1 Å, and hollows of different stacking aren't told apart.", "search": "The learned potential PET-MAD began 18 scans and 40 guesses with the bonds half made, and refined the lowest, which it also tried at 24 other places. Another learned potential climbed from 32 copies of the lowest tops. DFT tried 4 of the lowest paths, and a lower one may exist. Moves between sites and conformers are taken to be faster than the step. One calculator jumped between all these structures, which is the likely cause of any warning on its trajectory's energy.", "known_errors": ["Against 15 barriers of small molecules on Ru, Rh, Ir and NiAl, derived from measurements (three are those of functionals that match molecular beams, one of them RPBE), the mean absolute error was 0.41 eV (46% of the mean size) in rev-vdW-DF2, 0.50 (55%) in r²SCAN+rVV10, 0.35 (39%) in optB88-vdW and 0.16 (18%) in RPBE. On average rev-vdW-DF2 put the 7 from the gas 0.56 eV (77%) too low, the 5 splittings on the surface 0.29 eV (31%) too low and the 3 recombinations 0.28 eV (22%) too high. In rev-vdW-DF2, 29 differences between them of over 0.2 eV (0.87 on average) were 58% off, and 86% had the right sign. So rev-vdW-DF2 missed our pass mark (0.2 eV and 25%, with differences under 50% off and 85% right in sign). RPBE met it. Trends between faces are barely tested. No measured case had a halogen, a precursor or a large ligand, or was on Mo or a silicide.", "In all 26 whole reactions that were checked against tabulated enthalpies (of metal halides, carbonyls and RuO₄), all four methods put the way from the gaseous precursor to the film too far uphill, by a mean 1.6 to 1.9 eV a molecule (47% to 57% of the mean size). Their spread doesn't show this error, and how it's shared among the steps is unknown.", "A random 162 steps were searched again on PET-MAD alone, about three times as hard and from another seed. In rev-vdW-DF2 its top was over 0.1 eV lower (about 14% of a typical barrier) in 24, and that much higher in 11. Only 10 of the lower ones were converged saddles that lead to the products, and those were at most 0.5 eV lower.", "As a test of the program alone, VASP made r²SCAN+rVV10 single points on the same structures for 1099 steps of smaller fragments without spin. Its barriers differed from our DFT code's by a mean 0.004 eV (0.6% of their mean size), and by at most 0.03."], "outcome": "The top is a saddle that was converged on DFT's forces, with a negative curvature along its mode. DFT relaxations from its two sides gave the structures before and after it. Those could stop at 0.05 eV/Å, so either may be a shelf and no true minimum.", "top_above_the_reactants_eV": {"rev-vdW-DF2": 1.3, "r²SCAN+rVV10": 1.36, "optB88-vdW": 1.28, "RPBE": 1.33, "range": "0.08 eV, 6% of their mean size (0.08 eV without RPBE)"}, "reaction_energy_eV": {"rev-vdW-DF2": 1.18, "r²SCAN+rVV10": 1.0, "optB88-vdW": 1.13, "RPBE": 0.99, "range": "0.19 eV, 18% of their mean size (0.18 eV without RPBE)", "signs": "agree"}, "rates": {"about": "By transition-state theory, at kT/h over the highest in free energy of the top and the two sides, with no tunnelling, diffusion or count of equivalent paths. Where two fragments meet, a constant is per site, and is to be multiplied by both coverages. The adsorbate's atoms vibrate harmonically on a rigid slab, with imaginary modes and those under 50 cm⁻¹ raised to that, which understates the entropy of what is loosely bound.", "°C": [200, 300, 400], "forward": {"rev-vdW-DF2_zero_point_change_to_the_top_eV": -0.01, "rev-vdW-DF2_prefactor_over_the_top_at_300_°C_per_s": "1.6e+12", "log10_rate_constant_per_s": {"rev-vdW-DF2": [-1.6, 0.8, 2.5], "r²SCAN+rVV10": [-2.3, 0.3, 2.0], "optB88-vdW": [-1.3, 1.0, 2.7], "RPBE": [-1.9, 0.6, 2.3], "range": [1.0, 0.7, 0.7], "range_without_RPBE": [1.0, 0.7, 0.7]}}, "backward": {"rev-vdW-DF2_zero_point_change_to_the_top_eV": 0.0, "rev-vdW-DF2_prefactor_over_the_top_at_300_°C_per_s": "6.6e+11", "log10_rate_constant_per_s": {"rev-vdW-DF2": [10.5, 10.7, 10.9], "r²SCAN+rVV10": [8.0, 8.6, 9.1], "optB88-vdW": [10.3, 10.5, 10.7], "RPBE": [8.2, 8.8, 9.3], "range": [2.5, 2.1, 1.8], "range_without_RPBE": [2.5, 2.1, 1.8]}}}, "in_rev-vdW-DF2": {"apart": {"TiI2*": "Ti to 1 N and 4 Ti; I to 1 Ti (×2)", "TiI*": "Ti to 1 N and 4 Ti; I to 1 Ti", "I*": "I to 1 Ti"}, "along_the_path": {"before": {"eV_against_the_top_on_the_structures_mesh": -0.78, "parting_Ti1–I3_Å": 2.81, "bonded": "Ti to 2 N and 2 Ti; I to 1 Ti (×2)"}, "top": {"eV_against_the_top_on_the_structures_mesh": 0.0, "parting_Ti1–I3_Å": 5.44, "bonded": "Ti to 2 N and 2 Ti; I to 1 Ti; I to 2 Ti"}, "after": {"eV_against_the_top_on_the_structures_mesh": -0.04, "parting_Ti1–I3_Å": 5.54, "bonded": "Ti to 2 N and 2 Ti; I to 1 Ti (×2)"}}, "at_the_top": {"bonds_to_the_slab_Å": {"Ti1–N(s)": [1.97, 2.22], "Ti1–Ti(s)": [2.44, 2.53], "I2–Ti(s)": [3.12], "I3–Ti(s)": [2.94, 3.3]}, "own_bonds_Å": {"Ti1–I2": 2.77}, "bader_charge_e": -0.17, "bader_charges_e": {"Ti1": 1.05, "I2": -0.61, "I3": -0.61}, "work_function_eV": {"clean": 3.17, "with_it": 4.49}, "d_band_centre_of_the_bonded_atoms_when_clean_eV": 0.79, "largest_move_of_a_slab_atom_Å": 0.21, "wavenumbers_cm-1": "7 27 42 44 81 97 176 215 300", "structure_Å": "Ti1 0.00 0.00 1.63; I2 1.29 -2.03 3.00; I3 -5.06 1.69 2.69; Ti(s) 0.75 1.64 -0.14; Ti(s) -1.16 -1.17 -0.16; N(s) -1.34 1.00 0.16; N(s) 0.99 -0.55 0.02; Ti(s) 1.47 -2.71 -0.04; Ti(s) -5.97 2.30 -0.04; Ti(s) -3.55 0.65 -0.05"}}, "doubts": ["Some of these results are doubtful; see the notes after them."], "notes_on_the_results": {"doubts": ["On a rigid slab the saddle has no imaginary mode, so its lowest one is left out of the rates."]}, "run_times": ["a search for a fragment's poses with the learned potential PET-MAD (99 atoms): 290 s on 16 vCPUs (Intel Xeon).", "a search for a step's saddles with the learned potential PET-MAD (99 atoms): 528 s on 16 vCPUs (Intel Xeon).", "rev-vdW-DF2 search for a saddle and its ends in our DFT code, with the learned potential PET-MAD choosing the steps, 2 runs (99 atoms): 644 to 4,628 s each on 16 vCPUs (AMD EPYC, Intel Xeon).", "rev-vdW-DF2 relaxation of a slab in our DFT code (96 atoms): 72 s on 16 vCPUs (Intel Xeon).", "rev-vdW-DF2 single point on a slab in our DFT code, with a search for lower electronic states, 3 runs (96 to 99 atoms): 50 to 1,222 s each on 16 vCPUs (AMD EPYC, Intel Xeon).", "r²SCAN+rVV10 single point on a slab in our DFT code, with a search for lower electronic states, 2 runs (96 to 99 atoms): 131 to 156 s each on 16 vCPUs (AMD EPYC).", "optB88-vdW single point on a slab in our DFT code, with a search for lower electronic states, 2 runs (96 to 99 atoms): 57 to 105 s each on 16 vCPUs (AMD EPYC, Intel Xeon).", "RPBE single point on a slab in our DFT code, with a search for lower electronic states, 2 runs (96 to 99 atoms): 39 to 47 s each on 16 vCPUs (AMD EPYC, Intel Xeon).", "searches for saddles and their ends with a learned potential, and not DFT (99 atoms): 29 s on one shared H100.", "rev-vdW-DF2 force constants of an adsorbate by finite differences in our DFT code (99 atoms): 182 s on 16 vCPUs (AMD EPYC)."]}